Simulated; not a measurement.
{"formula": "LaRhIr", "space_group": "Imma", "property": "electron–phonon coupling and superconductivity", "method": {"name": "Harmonic phonons and their coupling to the electrons by linear response in r²SCAN, without spin–orbit coupling, and then the isotropic Eliashberg equations, with an assumed μ* of 0.13, the conventional value (arXiv:cond-mat/9604124), which we take at the phonons' root mean square energy", "program": "dft", "known_error": "In our tests on 39 superconductors it gave 0.3 to 5.5 times the measured transition temperature, and typically 1.3 times, on 20 its λ was typically 1.5 times the value inferred from experiment, and a few metals that hardly superconduct, or don't, got transitions of up to 12 K."}, "notes": ["The mesh of phonons stands for a supercell 13 Å wide. The electrons' smearing of 0.4 eV, with which the phonons were calculated, can hide a weak charge-density wave. For the sums over the Fermi surface, the phonons and their coupling were interpolated onto a much denser mesh.", "With an eighth of the points on the mesh for the Fermi surface, λ comes out within 1%. The full mesh's density of states is within 3% of the converged one. The phonons' own mesh wasn't refined. At q = (0, 0.5, 0.5) and q = (0.5, 0, 0.5) in the reciprocal axes of the cell that is given, where a distortion would double the primitive cell, the phonons are merely interpolated, so an instability there could be missed.", "Spin–orbit coupling is left out, which may matter with Ir.", "A transition temperature of zero means that none was found down to 0.1 K."], "caution": "Some of these results are doubtful; see the notes after them.", "structure": {"cell": {"a": 5.406, "b": 5.431, "c": 7.706}, "sites": [["La", "4e", 0, 0.25, 0.6241], ["Rh", "4a", 0, 0, 0], ["Ir", "4c", 0.25, 0.25, 0.25]], "relaxed_in": "r²SCAN", "starting_structure": "a calculated one from the Open Quantum Materials Database"}, "values": {"electron_phonon_coupling_lambda": 0.31, "lambda_by_the_element_that_moves": {"La": 0.1, "Rh": 0.09, "Ir": 0.12}, "three_lowest_branches_share_of_lambda_percent": 20, "most_strongly_coupled_share_of_the_zone_that_gives_half_of_lambda_percent": 43, "superconducting_temperature_K": 0.0, "superconducting_temperature_at_other_mu_star_K": {"0.10": 0, "0.16": 0}, "superconducting_temperature_anisotropic_K": 0.0, "sommerfeld_coefficient_with_phonon_enhancement_mJ_per_K2_per_mol_of_formula_units": 3.5, "states_of_both_spins_at_fermi_level_per_eV_per_atom": 0.38, "plasma_energy_eV": 3.1, "root_mean_square_fermi_speed_1e6_m_per_s": 0.43, "coupling_weighted_logarithmic_mean_phonon_energy_meV": 12, "coupling_weighted_root_mean_square_phonon_energy_meV": 13, "lambda_times_mean_square_phonon_energy_meV2": 54, "phonon_energy_below_which_half_of_lambda_lies_meV": 12, "highest_phonon_energy_meV": 27}, "ground_state": {"method": "r²SCAN", "program": "dft", "energy_above_hull_meV_per_atom": 0, "magnetic_order": "none"}, "notes_on_the_results": {"notes": ["The density of states is averaged over much less than 0.1 eV, and a mean over that range differs from it."]}, "run_times": {"this_property": ["r²SCAN single point, 2 runs (6 atoms): 5 s (72 k-points) and 15 s (9×9×9 k-mesh) on 4 vCPUs (Intel Xeon).", "r²SCAN relaxation (6 atoms, 7×7×7 k-mesh, 2 steps): 13 s on 4 vCPUs (Intel Xeon).", "r²SCAN DFPT electron–phonon coupling with its ground state, Boltzmann resistivity and Eliashberg equations (6 atoms, 432 k-points, 16-point q-mesh, 3,456-point fine k- and q-mesh): 64 min on 60 vCPUs (Intel Xeon).", "Together these used 64 vCPU-hours."]}}